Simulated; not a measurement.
{"formula": "MnNbVO6", "space_group": "P2_1/m", "property": "effective masses", "method": {"name": "r²SCAN+U without spin–orbit coupling or phonons, as the bare bands' conductivity masses, averaged over each edge's carriers at 300 K", "program": "The DFT code and BoltzTraP2 26.3.1"}, "notes": ["A carrier's mass is the harmonic mean over directions.", "The distance to the next band is the least at one k-point, among the states within 0.1 eV of the edge.", "The moments are held in their order, which a real crystal may have lost at 300 K. Another order, even of nearly the same energy, can halve or double a heavy mass.", "Values are capped at 50 mₑ. A heavier mass is only rough, and the interpolation's noise can make it far too light.", "These masses can depend strongly on the U, and with the same U two codes differed by a quarter in one of our tests. Real carriers in such a crystal may hop as small polarons, which are left out.", "The remaining notes are on the crystal's structure and ground state.", "In our tests on oxides of divalent Mn or Ni, the gap in r²SCAN with a U was mostly too narrow, by up to 1.8 eV.", "r²SCAN+U can choose the wrong magnetic order, or give one to a crystal that really has none."], "caution": "Some of these results are doubtful; see the notes after them.", "values": {"electron_mass_mₑ": 9.5, "electron_masses_by_direction_mₑ": {"along b": 3.4, "at 11° from the normal to the ab plane": "over 50", "at 11° from a": "over 50"}, "electron_density_of_states_mass_mₑ": 16, "effective_density_of_conduction_states_at_300_K_per_cm3": 1.5e+21, "distance_to_the_next_conduction_band_of_its_spin_eV": 0.0, "hole_mass_mₑ": 18, "hole_masses_by_direction_mₑ": {"along c": 10, "along b": 16, "normal to the bc plane": "over 50"}, "hole_density_of_states_mass_mₑ": 16, "effective_density_of_valence_states_at_300_K_per_cm3": 1.6e+21, "distance_to_the_next_valence_band_of_its_spin_eV": 0.0}, "structure": {"cell": {"a": 6.78, "b": 3.644, "c": 9.213, "beta": 108.17}, "sites": [["Mn", "2e", 0.2303, 0.25, 0.2445], ["Nb", "2e", 0.777, 0.25, 0.4264], ["V", "2e", 0.696, 0.25, 0.0574], ["O", "2e", 0.1216, 0.25, 0.5606], ["O", "2e", 0.3828, 0.25, 0.9485], ["O", "2e", 0.5396, 0.25, 0.267], ["O", "2e", 0.7114, 0.25, 0.6043], ["O", "2e", 0.7986, 0.25, 0.9161], ["O", "2e", 0.9084, 0.25, 0.2186]], "relaxed_in": "r²SCAN+U (U = 1.7 eV on Mn and 1 eV on V)", "starting_structure": "a calculated one from the Open Quantum Materials Database"}, "ground_state": {"method": "r²SCAN+U", "program": "dft", "energy_above_hull_meV_per_atom": 38, "magnetic_order": "antiferromagnetic"}, "notes_on_the_results": {"notes": ["Electrons: 3.39 mₑ along b, 70 at 11° from the normal to the ab plane and 200 at 11° from a, with a harmonic mean of 9.53. Their density-of-states mass, with all bands and valleys, is 15.6 mₑ. At the edge's own wavevector, the next band of its spin lies 0.03 eV higher. Among the states within 0.1 eV of the edge, that vertical distance falls to zero.", "Holes: 10.4 mₑ along c, 15.8 along b and 170 normal to the bc plane, with a harmonic mean of 18.2. Their density-of-states mass, with all bands and valleys, is 16.1 mₑ. At the edge's own wavevector, the next band of its spin lies 0.33 eV lower. Among the states within 0.1 eV of the edge, that vertical distance falls to zero.", "The magnetic cell is twice as large as the crystal's primitive cell. That folds the bands, so the next band can be the same one, brought from another wavevector."], "on_the_method": {"known_error": "We have no test on magnets or on bands as narrow as its electrons' and holes', whose masses depend strongly on the functional and the U, and whose real carriers often hop as small polarons."}}, "run_times": {"this_property": ["r²SCAN+U single point with band energies, 6 runs (36 atoms, 108 k-points, spin-polarised): from 23 s (bands at 1 k-point) to 5.0 min (bands at 320 k-points) on 16 vCPUs (Intel Xeon), summing to 14 min.", "BoltzTraP2, band interpolation and Boltzmann transport (36 atoms, 18 bands, 329 irreducible k-points): 8 s on 4 vCPUs (Intel Xeon).", "Together these used 3.7 vCPU-hours."]}}